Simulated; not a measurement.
{"material": "amorphous SiO₂/largely crystalline HfO₂ with an oxide layer of 75% Rb and 25% Ti", "family": "dipole layers between amorphous silica and largely crystalline hafnia", "design": {"dopant": "Ti", "codopant": "Rb", "share": 75}, "added_cations_1e14_per_cm2": {"Rb": 5.44, "Ti": 1.81}, "method": "Learned potentials made this structure. NEP89 quenched the two films, and PET-MAD relaxed them, and then, with every mass set to 25 u, melted the middle of the stack at 5000 K, held it at 3200 K for 4.5 ps, cooled it to 1400 K in 9 ps and then to 100 K, and relaxed it. r²SCAN at 500 eV (PAW, Γ point, dipole correction) then relaxed it for up to 12 steps, towards 0.12 eV/Å. Atoms tagged 0 stayed where the potentials put them, and those tagged 2 moved as one body. The undoped stacks' and crystalline oxides' values were calculated beforehand in the DFT code, with the same PAW files. A threshold shift is the vacuum step of a blank, which is the same stack with a layer of HfO₂, less this stack's.", "check_against_measurements": "This method missed its check: for six elements, differences between mean shifts were 0.32 V off, where 0.25 was allowed and predicting no change gives 0.44. That supports a large change's direction, and not its size. The other quantities are unchecked. No measured shift was compared for Rb. Measured with Ti alone, in other stacks: about +0.25 V for 1 nm of its oxide (Maeng et al., Applied Physics Letters 96, 082905, 2010).", "limits": "There is no silicon channel, gate metal or fixed charge, and the layer was put at the interface by hand. The potentials have no explicit long-range electrostatics. PET-MAD's energies favour large dipoles more than r²SCAN's do, so it probably exaggerates differences between layers. The slab's free faces can set its gap. The melt's height is fixed by an assumed volume for each oxide, which the added thickness mostly repeats.", "note": "This is one small glass. Its step scatters from glass to glass by 0.6 to 1.2 V, depending on the layer, so only the mean of many is a prediction. A state's shares are as the DFT code divides it among the atoms, and another division would give other shares.", "zero_of_the_shifts": "The blank only adds HfO₂ to HfO₂, which should shift nothing, yet its vacuum step lies 0.26 ± 0.05 V from that of the stack with no layer, for an unknown cause. So the zero of these shifts is unsure by about that much, and those from the blank were mostly more negative than the measured ones.", "threshold_shift_of_all_cells_V": {"mean": -1.564, "standard_error": 0.106, "cells": 126, "mean_from_the_stack_with_no_layer": -1.302}, "r2SCAN": {"vacuum_step_hafnia_less_silica_eV": 0.468, "slab_gap_eV": 2.959, "highest_filled_state_shares": {"O": 0.96, "Si": 0.0, "Hf": 0.03, "Rb": 0.0, "Ti": 0.0}, "lowest_empty_state_shares": {"O": 0.17, "Si": 0.0, "Hf": 0.04, "Rb": 0.0, "Ti": 0.78}, "threshold_shift_V": -2.17, "largest_force_left_eV_per_angstrom": 0.081, "dopants": {"Rb": {"effective_coordination_number": 6.3, "oxygen_bond_angstrom": 2.943, "share_of_its_oxygens_on_Si": 0.58, "share_of_its_oxygens_on_Hf": 0.71}, "Ti": {"effective_coordination_number": 4.05, "oxygen_bond_angstrom": 1.861, "share_of_its_oxygens_on_Si": 0.11, "share_of_its_oxygens_on_Hf": 0.89}}, "Si_O_Si_bridges": 43, "oxygens_on_one_Si": 11, "O_O_bonds": 0}, "structure_from_the_learned_potentials": {"cell_angstrom": [10.5, 10.5, 29.0], "elements": "O O O O O Si Si Si Si O Si Si O O O O O O O O Si Si O O Si Si O O O O Si O O Si Si O O Si O O Si Si Si Si O Si O O O O O O Si Si O O O Si O O O O O Si O O O O O Si O O Hf O Hf Hf Hf Hf O O O O O O O O O O O Hf O O O O O O O O O O O O O O Hf Hf Hf O O O O O Hf Hf Hf O O O O O Hf Hf Hf Hf Hf Hf O Hf O Hf Hf O O O O O Hf Hf O O Hf O O O O Rb Rb O Ti O Ti Rb Rb O Rb Rb O O O", "tags": "011010011110010011100101011000111100001111111011100001110000000000111001221111211121211221222121121212211212212121211212122122221122111121222112111111111111111", "positions_angstrom": [[1.5, 6.109, 8.491], [4.349, 0.106, 11.096], [9.905, 9.298, 11.777], [9.453, 1.032, 5.164], [9.28, 6.89, 12.096], [4.208, 8.184, 6.169], [9.647, 2.476, 5.959], [7.086, 3.821, 15.928], [10.412, 7.79, 11.418], [2.286, 9.235, 10.71], [8.221, 4.409, 9.31], [3.072, 6.487, 8.357], [7.533, 4.379, 7.86], [3.054, 0.223, 15.885], [8.498, 3.562, 5.545], [2.8, 2.696, 7.483], [2.439, 1.348, 9.898], [8.06, 4.868, 12.924], [4.002, 7.686, 12.176], [9.347, 2.106, 7.522], [7.524, 4.675, 6.274], [2.595, 0.264, 11.282], [7.769, 8.031, 7.602], [4.966, 1.023, 14.494], [6.704, 9.218, 7.632], [10.487, 6.508, 8.725], [6.579, 4.451, 17.443], [3.265, 4.152, 5.398], [8.193, 6.123, 5.889], [9.105, 8.671, 5.362], [3.799, 10.409, 14.379], [5.523, 5.477, 12.353], [9.441, 0.377, 9.627], [7.598, 1.994, 11.013], [9.963, 10.041, 5.675], [0.976, 9.902, 5.156], [5.645, 8.907, 6.447], [2.952, 1.328, 8.347], [6.657, 0.935, 10.268], [2.826, 0.209, 13.04], [8.489, 6.373, 13.433], [2.811, 7.751, 11.14], [9.968, 0.322, 11.176], [6.793, 4.643, 11.923], [9.625, 5.199, 9.147], [2.338, 2.895, 5.926], [8.751, 1.222, 11.899], [3.402, 6.848, 9.904], [7.248, 5.135, 10.397], [3.351, 7.867, 7.522], [0.69, 3.065, 5.794], [9.98, 10.101, 7.297], [4.397, 5.188, 6.037], [5.298, 0.161, 9.809], [5.886, 9.281, 9.073], [4.514, 8.943, 14.373], [5.934, 4.643, 5.834], [2.359, 10.478, 5.771], [3.961, 5.355, 7.605], [3.424, 9.337, 5.349], [2.252, 0.192, 7.403], [2.692, 1.472, 5.176], [4.458, 0.77, 8.611], [8.807, 7.499, 6.495], [10.143, 7.243, 7.359], [4.354, 6.725, 5.422], [10.243, 7.649, 9.828], [0.914, 0.841, 11.616], [8.42, 2.931, 9.954], [9.003, 0.622, 8.079], [7.481, 0.161, 7.649], [1.383, 7.209, 11.826], [4.003, 5.043, 23.416], [5.153, 3.292, 23.84], [2.0, 6.986, 18.342], [4.929, 1.427, 16.538], [10.207, 5.548, 16.328], [2.22, 0.028, 18.273], [10.403, 3.302, 23.844], [6.201, 10.371, 20.126], [3.168, 5.19, 17.922], [1.145, 3.342, 20.138], [2.711, 3.3, 23.791], [9.1, 3.19, 20.289], [5.473, 5.044, 22.026], [0.866, 6.636, 20.032], [6.208, 4.82, 15.039], [5.472, 8.545, 22.024], [10.399, 10.301, 23.839], [4.681, 5.365, 16.477], [7.958, 10.299, 23.79], [8.0, 8.549, 21.832], [5.474, 1.547, 22.021], [0.947, 1.721, 17.812], [2.708, 10.297, 23.787], [6.052, 1.872, 18.256], [9.839, 1.116, 15.352], [2.752, 1.552, 21.832], [3.89, 3.372, 16.207], [2.75, 8.551, 21.827], [1.047, 0.148, 19.978], [5.15, 10.296, 23.837], [5.148, 6.794, 23.839], [1.302, 6.606, 16.474], [5.079, 7.114, 13.717], [1.338, 10.302, 22.314], [4.957, 1.423, 19.864], [8.001, 5.048, 21.835], [10.399, 6.798, 23.84], [3.464, 1.911, 18.272], [7.956, 6.802, 23.79], [3.797, 10.222, 19.43], [6.592, 3.296, 22.314], [10.451, 1.822, 19.703], [1.342, 3.302, 22.316], [6.127, 3.18, 20.293], [3.764, 7.732, 18.6], [8.003, 1.551, 21.833], [8.862, 6.857, 17.139], [7.96, 3.299, 23.791], [10.124, 4.953, 19.947], [4.001, 8.545, 23.413], [9.251, 8.549, 23.418], [7.514, 3.204, 18.921], [6.588, 6.796, 22.315], [9.254, 5.048, 23.419], [2.707, 6.801, 23.783], [4.006, 1.545, 23.415], [0.396, 4.691, 18.132], [2.272, 3.45, 17.461], [6.589, 10.297, 22.314], [0.222, 8.551, 22.028], [6.692, 2.289, 15.823], [8.964, 1.857, 18.162], [9.64, 6.218, 14.519], [0.859, 3.578, 15.918], [9.255, 1.551, 23.419], [5.332, 8.917, 18.747], [0.224, 1.554, 22.028], [2.752, 5.046, 21.83], [1.336, 6.8, 22.311], [8.733, 3.874, 16.053], [3.878, 6.128, 14.884], [0.222, 5.05, 22.026], [5.501, 10.049, 17.158], [4.021, 3.318, 13.364], [7.43, 10.086, 14.909], [7.2, 7.323, 13.698], [7.322, 6.438, 17.991], [8.285, 5.178, 19.089], [9.974, 2.292, 16.522], [6.95, 7.82, 10.866], [10.488, 3.229, 13.146], [5.847, 6.934, 16.972], [9.324, 8.901, 19.463], [0.875, 8.917, 14.97], [6.652, 3.002, 11.879], [1.332, 8.852, 17.87], [6.876, 7.625, 19.274]]}, "structure_after_r2SCAN": {"cell_angstrom": [10.5, 10.5, 29.0], "elements": "O O O O O Si Si Si Si O Si Si O O O O O O O O Si Si O O Si Si O O O O Si O O Si Si O O Si O O Si Si Si Si O Si O O O O O O Si Si O O O Si O O O O O Si O O O O O Si O O Hf O Hf Hf Hf Hf O O O O O O O O O O O Hf O O O O O O O O O O O O O O Hf Hf Hf O O O O O Hf Hf Hf O O O O O Hf Hf Hf Hf Hf Hf O Hf O Hf Hf O O O O O Hf Hf O O Hf O O O O Rb Rb O Ti O Ti Rb Rb O Rb Rb O O O", "tags": "011010011110010011100101011000111100001111111011100001110000000000111001221111211121211221222121121212211212212121211212122122221122111121222112111111111111111", "positions_angstrom": [[1.5, 6.109, 8.491], [4.364, 0.12, 11.089], [9.906, 9.304, 11.752], [9.453, 1.032, 5.164], [9.274, 6.916, 12.114], [4.208, 8.184, 6.169], [9.647, 2.476, 5.959], [7.152, 3.627, 15.872], [10.409, 7.791, 11.419], [2.324, 9.233, 10.685], [8.226, 4.404, 9.31], [3.072, 6.487, 8.357], [7.533, 4.379, 7.86], [3.097, 0.224, 15.84], [8.498, 3.562, 5.545], [2.8, 2.696, 7.483], [2.445, 1.347, 9.893], [8.102, 4.829, 12.862], [4.025, 7.672, 12.168], [9.347, 2.106, 7.522], [7.524, 4.675, 6.274], [2.613, 0.256, 11.284], [7.769, 8.031, 7.602], [5.056, 0.925, 14.477], [6.704, 9.218, 7.632], [10.486, 6.504, 8.726], [6.635, 4.332, 17.348], [3.265, 4.152, 5.398], [8.193, 6.123, 5.889], [9.105, 8.671, 5.362], [3.831, 10.376, 14.366], [5.536, 5.466, 12.333], [9.458, 0.378, 9.615], [7.605, 1.988, 10.996], [9.963, 10.041, 5.675], [0.976, 9.902, 5.156], [5.645, 8.907, 6.447], [2.952, 1.328, 8.347], [6.679, 0.914, 10.246], [2.859, 0.202, 13.021], [8.524, 6.308, 13.436], [2.83, 7.752, 11.141], [9.982, 0.325, 11.167], [6.801, 4.626, 11.909], [9.634, 5.181, 9.117], [2.338, 2.895, 5.926], [8.769, 1.23, 11.878], [3.406, 6.84, 9.898], [7.249, 5.134, 10.38], [3.351, 7.867, 7.522], [0.69, 3.065, 5.794], [9.98, 10.101, 7.297], [4.397, 5.188, 6.037], [5.307, 0.158, 9.804], [5.885, 9.272, 9.066], [4.473, 8.872, 14.385], [5.934, 4.643, 5.834], [2.359, 10.478, 5.771], [3.961, 5.355, 7.605], [3.424, 9.337, 5.349], [2.252, 0.192, 7.403], [2.692, 1.472, 5.176], [4.458, 0.77, 8.611], [8.807, 7.499, 6.495], [10.143, 7.243, 7.359], [4.354, 6.725, 5.422], [10.223, 7.633, 9.829], [0.932, 0.829, 11.606], [8.418, 2.917, 9.923], [9.003, 0.622, 8.079], [7.481, 0.161, 7.649], [1.389, 7.226, 11.808], [4.083, 5.062, 23.4], [5.233, 3.311, 23.824], [2.109, 6.929, 18.338], [4.966, 1.342, 16.539], [10.277, 5.483, 16.317], [2.252, 0.009, 18.396], [10.483, 3.321, 23.828], [6.267, 10.404, 20.138], [3.234, 5.129, 17.832], [1.173, 3.334, 20.124], [2.791, 3.319, 23.775], [9.12, 3.212, 20.269], [5.554, 5.062, 22.01], [0.928, 6.622, 19.995], [6.217, 4.508, 14.919], [5.552, 8.564, 22.008], [10.48, 10.32, 23.823], [4.74, 5.178, 16.379], [8.038, 10.318, 23.774], [8.08, 8.568, 21.816], [5.554, 1.566, 22.005], [0.97, 1.666, 17.86], [2.788, 10.316, 23.771], [6.047, 1.861, 18.261], [9.904, 0.982, 15.41], [2.832, 1.571, 21.816], [3.905, 3.214, 16.206], [2.83, 8.57, 21.811], [1.05, 0.115, 20.02], [5.23, 10.315, 23.821], [5.228, 6.813, 23.823], [1.339, 6.573, 16.469], [5.082, 7.065, 13.735], [1.418, 10.321, 22.298], [4.988, 1.445, 19.892], [8.081, 5.067, 21.819], [10.479, 6.817, 23.824], [3.473, 1.86, 18.337], [8.036, 6.821, 23.774], [3.826, 10.206, 19.548], [6.672, 3.315, 22.298], [10.456, 1.813, 19.752], [1.422, 3.321, 22.3], [6.186, 3.2, 20.276], [3.883, 7.632, 18.681], [8.083, 1.57, 21.817], [8.909, 6.821, 17.044], [8.04, 3.318, 23.775], [10.151, 4.956, 19.941], [4.081, 8.564, 23.397], [9.331, 8.568, 23.402], [7.544, 3.181, 18.891], [6.668, 6.814, 22.299], [9.334, 5.067, 23.403], [2.787, 6.82, 23.767], [4.086, 1.564, 23.399], [0.424, 4.653, 18.126], [2.297, 3.38, 17.496], [6.669, 10.316, 22.298], [0.303, 8.57, 22.012], [6.81, 2.077, 15.868], [8.995, 1.808, 18.184], [9.699, 6.099, 14.485], [0.905, 3.49, 15.942], [9.335, 1.57, 23.403], [5.356, 8.931, 18.872], [0.304, 1.573, 22.012], [2.832, 5.064, 21.814], [1.417, 6.818, 22.295], [8.795, 3.756, 15.99], [3.912, 5.951, 14.793], [0.302, 5.069, 22.01], [5.468, 9.971, 17.233], [4.046, 3.227, 13.33], [7.474, 9.878, 15.106], [7.217, 7.225, 13.74], [7.356, 6.394, 17.856], [8.319, 5.16, 18.998], [10.02, 2.196, 16.555], [6.926, 7.826, 10.918], [10.503, 3.098, 13.276], [5.933, 6.75, 16.721], [9.412, 8.802, 19.42], [0.939, 8.899, 15.031], [6.642, 2.988, 11.84], [1.476, 8.808, 17.888], [6.918, 7.604, 19.126]]}, "run_times": ["melt and quench of 2 cells with the learned potential PET-MAD, 64 runs (159 atoms): 2,963 to 5,869 s each on 4 vCPUs (AMD EPYC, Intel Xeon).", "r²SCAN relaxation, 126 runs (159 atoms): 98 to 1,283 s each on 16 vCPUs (AMD EPYC, Intel Xeon).", "HSE06 single point, 4 runs (159 atoms): 597 to 708 s each on 16 vCPUs (AMD EPYC)."]}